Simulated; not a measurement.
{"material": "TaB on AlN(000-1)", "family": "contacts to nitride semiconductors", "design": {"semiconductor": "AlN", "face": "(000-1)", "contact": "TaB"}, "name": "TaB on AlN(000-1)", "semiconductor": "AlN", "semiconductor_face": "(000-1)", "contact": "TaB", "contact_structure": "relaxed from COD 2310099", "contact_space_group": "Cmcm", "spin": "none, so any magnetic order is left out", "terminating_element": null, "segregated_element": null, "method": "Periodic cells of alternating semiconductor and contact, each with two interfaces and its own orientation of the contact, which takes the strain. The learned potential PET-MAD chose each cell's endings and arrangement. Our DFT code then relaxed all but the semiconductor's middle in r²SCAN (PAW, 480 eV). A barrier joins r²SCAN's Fermi level to the bulk's HSE06 band edges through the electrostatic potential in that middle, with spin–orbit coupling in the valence edge. It is the named face's, and the interface energy is the mean of that face's and the opposite one's. The interface energy is against the bulk semiconductor and the strained contact, whose strain energy is the learned potential's, at the chemical potentials given, which are in the middle of any range that is left free, and against the pure element for any added atoms. That with no reservoir has each cell at the potentials that favour it least, of those that the two crystals allow. A relaxation has settled once its forces are under 0.12 eV/Å and the next step promises under 0.03 eV, or once they are under 0.35 eV/Å and two steps have gained under 0.03 eV.", "check_against_measurements": {"summary": "This method failed its comparison with measurements on such contacts. Against published electron barriers of 13 contacts on GaN and AlN, it was 1.16 eV off (root mean square), though studies of n-type and p-type layers differ by more than that among themselves. Within one study, the difference between two contacts was 1.00 eV off, which is worse than the 0.42 eV of predicting none. AlGaN₂, BN, most compounds and interface energies are unchecked. That comparison came before the search was made to favour stoichiometric faces, and a rerun of most of its cases was still worse than predicting none. The calculated gaps of GaN and AlN are 3.15 and 5.61 eV, against a measured 3.43 (Liu et al., MRS Proceedings) and 6.02 (Physical Review B 82, 075208, 2010). So these values are this method's, and aren't known to be a real contact's.", "properties": {}}, "notes": ["on this polar face the barrier is rough, as the potential's slope in the semiconductor's middle is followed in a straight line to the face", "every interface is clean and at 0 K; the search lets the outer 3 to 4 Å of each crystal mix, which for a reactive metal can take up most or all of the contact, as that may be only 11 Å thick", "the search is short and can miss the lowest arrangement, and the barriers have no image lowering or band bending", "the k-mesh is shifted to leave out the zone's centre, so states at a band's very edge aren't sampled; a negative barrier means that the Fermi level lies in the band, and its size is rough", "VASP supplied the band edges' small steps from the k-mesh to the true extrema, and the spin–orbit shift", "in choosing the cells, any more or less N than a stoichiometric face has was priced at whichever end of the semiconductor's range of chemical potentials favours it least", "the search could add or remove outer atoms, so the element that meets the contact needn't be the one that usually ends this face"], "electron_barrier_eV": 1.88, "hole_barrier_eV": 3.73, "hse06_band_gap_eV": 5.61, "interface_energy_J_per_m2": 3.25, "interface_energy_with_no_reservoir_J_per_m2": 3.57, "values_are": "means over the cells", "cells_without_a_result": 0, "barrier_standard_error_eV": 0.34, "barrier_standard_error_is": "from these cells' scatter", "chemical_potentials_against_the_elements_eV": {"Al": -1.63, "N": -1.63, "Ta": -0.88, "B": -0.88}, "cells": [{"contact_face": "(021)", "contact_strains_percent": [0.2, -5.2], "area_angstrom2": 66.8, "formula": "Al72B35N72Ta40", "electron_barrier_eV": 1.54, "hole_barrier_eV": 4.07, "interface_energy_J_per_m2": 3.08, "rough_electron_barrier_at_the_opposite_face_eV": 2.79, "k_mesh": [4, 4, 1], "largest_force_eV_per_angstrom": 0.049, "relaxation_settled": true, "thickest_mixed_layer_angstrom": 0.0, "contact_atoms": 75, "contact_atoms_over_3.6_angstrom_from_the_semiconductors": 52, "structure_from_the_learned_potential": {"lattice_angstrom": [[6.212, 0.0, 0.0], [0.0, 10.759, 0.0], [0.006, 2.024, 35.66]], "species": ["B", "B", "B", "B", "B", "B", "B", "B", "Ta", "Ta", "Ta", "Ta", "Ta", "Ta", "Ta", "Ta", "B", "B", "B", "Al", "Al", "Al", "Al", "Al", "Al", "Al", "Al", "N", "N", "N", "N", "N", "N", "N", "N", "Al", "Al", "Al", "Al", "Al", "Al", "Al", "Al", "N", "N", "N", "N", "N", "N", "N", "N", "Al", "Al", "Al", "Al", "Al", "Al", "Al", "Al", "N", "N", "N", "N", "N", "N", "N", "N", "Al", "Al", "Al", "Al", "Al", "Al", "Al", "Al", "N", "N", "N", "N", "N", "N", "N", "N", "Al", "Al", "Al", "Al", "Al", "Al", "Al", "Al", "N", "N", "N", "N", "N", "N", "N", "N", "Al", "Al", "Al", "Al", "Al", "Al", "Al", "Al", "N", "N", "N", "N", "N", "N", "N", "N", "Al", "Al", "Al", "Al", "Al", "Al", "Al", "Al", "N", "N", "N", "N", "N", "N", "N", "N", "Al", "Al", "Al", "Al", "Al", "Al", "Al", "Al", "N", "N", "N", "N", "N", "N", "N", "N", "Al", "Al", "Al", "Al", "Al", "Al", "Al", "Al", "N", "N", "N", "N", "N", "N", "N", "N", "Ta", "Ta", "Ta", "Ta", "Ta", "Ta", "Ta", "Ta", "B", "B", "B", "B", "B", "B", "B", "B", "Ta", "Ta", "Ta", "Ta", "Ta", "Ta", "Ta", "Ta", "B", "B", "B", "B", "B", "B", "B", "B", "Ta", "Ta", "Ta", "Ta", "Ta", "Ta", "Ta", "Ta", "B", "B", "B", "B", "B", "B", "B", "B", "Ta", "Ta", "Ta", "Ta", "Ta", "Ta", "Ta", "Ta"], "cartesian_positions_angstrom": [[1.55, 0.72, -14.695], [4.653, 0.72, -14.695], [6.206, 6.116, -14.57], [3.101, 6.139, -14.564], [1.549, 2.542, -14.073], [4.654, 2.542, -14.073], [6.207, 7.898, -13.981], [3.102, 7.903, -13.965], [3.102, 4.035, -13.049], [6.208, 4.04, -13.048], [1.536, 9.43, -13.064], [4.666, 9.432, -13.061], [6.206, 1.086, -12.978], [3.1, 1.087, -12.972], [4.663, 6.473, -12.791], [1.538, 6.474, -12.789], [4.654, 2.578, -12.368], [1.549, 2.578, -12.368], [6.206, 8.016, -12.206], [3.105, 5.384, -10.363], [6.209, 5.36, -10.36], [3.108, 10.713, -10.315], [1.497, 8.118, -10.268], [4.712, 8.117, -10.269], [6.212, 10.737, -10.26], [4.657, 2.653, -10.25], [1.558, 2.653, -10.25], [1.545, 6.288, -9.766], [4.662, 6.288, -9.764], [3.105, 8.938, -9.675], [3.107, 3.6, -9.693], [0.001, 3.585, -9.686], [1.563, 0.868, -9.627], [4.652, 0.868, -9.626], [6.211, 8.993, -9.56], [1.552, 6.282, -7.789], [4.657, 6.282, -7.788], [3.106, 8.964, -7.745], [3.106, 3.591, -7.766], [0.0, 3.587, -7.762], [1.556, 0.883, -7.728], [4.656, 0.883, -7.728], [6.212, 8.978, -7.686], [3.105, 5.389, -7.212], [6.211, 5.389, -7.212], [1.56, 8.056, -7.174], [4.652, 8.056, -7.173], [4.657, 2.694, -7.185], [1.556, 2.694, -7.185], [3.106, 10.746, -7.151], [0.0, 0.009, -7.132], [0.0, 5.382, -5.281], [1.558, 8.062, -5.263], [0.001, 0.006, -5.243], [1.555, 2.693, -5.271], [3.106, 5.381, -5.282], [4.655, 8.062, -5.263], [3.107, 10.756, -5.253], [4.658, 2.693, -5.271], [4.658, 6.27, -4.69], [6.212, 8.961, -4.686], [4.656, 0.902, -4.677], [6.212, 3.59, -4.693], [1.553, 6.27, -4.69], [3.106, 8.961, -4.679], [1.556, 0.902, -4.677], [3.106, 3.591, -4.692], [4.659, 6.276, -2.781], [6.212, 8.966, -2.781], [4.659, 0.897, -2.781], [6.212, 3.586, -2.781], [1.553, 6.276, -2.781], [3.106, 8.966, -2.781], [1.553, 0.897, -2.781], [3.106, 3.586, -2.781], [0.0, 5.38, -2.193], [1.553, 8.069, -2.193], [0.0, 0.0, -2.193], [1.553, 2.69, -2.193], [3.106, 5.38, -2.193], [4.659, 8.069, -2.193], [3.106, 10.759, -2.193], [4.659, 2.69, -2.193], [0.0, 5.38, -0.294], [1.553, 8.069, -0.294], [0.0, 0.0, -0.294], [1.553, 2.69, -0.294], [3.106, 5.38, -0.294], [4.659, 8.069, -0.294], [3.106, 10.759, -0.294], [4.659, 2.69, -0.294], [4.659, 6.276, 0.294], [6.212, 8.966, 0.294], [4.659, 0.897, 0.294], [6.212, 3.586, 0.294], [1.553, 6.276, 0.294], [3.106, 8.966, 0.294], [1.553, 0.897, 0.294], [3.106, 3.586, 0.294], [4.659, 6.276, 2.193], [6.212, 8.966, 2.193], [4.659, 0.897, 2.193], [6.212, 3.586, 2.193], [1.553, 6.276, 2.193], [3.106, 8.966, 2.193], [1.553, 0.897, 2.193], [3.106, 3.586, 2.193], [0.0, 5.38, 2.781], [1.553, 8.069, 2.781], [0.0, 0.0, 2.781], [1.553, 2.69, 2.781], [3.106, 5.38, 2.781], [4.659, 8.069, 2.781], [3.106, 10.759, 2.781], [4.659, 2.69, 2.781], [0.001, 5.383, 4.663], [1.554, 8.07, 4.673], [0.001, -0.005, 4.669], [1.554, 2.691, 4.664], [3.107, 5.383, 4.663], [4.66, 8.07, 4.673], [3.107, 10.754, 4.669], [4.66, 2.691, 4.664], [4.659, 6.274, 5.294], [6.212, 8.958, 5.302], [4.659, 0.897, 5.272], [6.212, 3.595, 5.278], [1.553, 6.274, 5.294], [3.106, 8.958, 5.302], [1.553, 0.897, 5.272], [3.106, 3.595, 5.278], [1.553, 0.893, 7.145], [4.659, 0.893, 7.145], [3.106, 3.599, 7.148], [6.212, 3.599, 7.148], [1.553, 6.281, 7.167], [4.659, 6.281, 7.167], [0.0, 8.954, 7.19], [3.106, 8.954, 7.19], [1.553, 2.705, 7.755], [4.659, 2.705, 7.755], [6.212, 10.76, 7.767], [3.106, 10.76, 7.767], [1.553, 8.043, 7.829], [4.659, 8.043, 7.829], [3.106, 5.394, 7.822], [6.212, 5.394, 7.822], [4.661, 2.666, 9.605], [1.555, 2.666, 9.605], [3.108, 0.03, 9.638], [0.002, 0.03, 9.638], [3.108, 5.347, 9.681], [0.002, 5.347, 9.681], [1.554, 8.045, 9.705], [4.66, 8.045, 9.705], [4.66, 0.925, 10.215], [1.554, 0.924, 10.215], [3.107, 8.964, 10.223], [0.001, 8.964, 10.223], [0.001, 3.585, 10.304], [3.107, 3.585, 10.304], [1.553, 6.209, 10.498], [4.659, 6.209, 10.498], [4.66, 3.955, 12.1], [1.554, 3.955, 12.1], [3.108, 9.283, 12.268], [0.002, 9.283, 12.268], [1.554, 0.972, 12.345], [4.66, 0.972, 12.345], [3.11, 6.456, 12.405], [0.004, 6.456, 12.405], [3.106, 2.532, 13.246], [-0.0, 2.532, 13.246], [1.555, 7.911, 13.356], [4.661, 7.911, 13.356], [6.211, 4.325, 13.861], [3.105, 4.325, 13.861], [1.554, 9.693, 13.975], [4.66, 9.693, 13.975], [4.659, 5.84, 14.758], [1.553, 5.84, 14.758], [3.106, 0.476, 14.787], [-0.0, 0.476, 14.787], [4.658, 2.886, 14.956], [1.552, 2.886, 14.956], [3.106, 8.246, 15.049], [0.0, 8.246, 15.049], [-0.0, 4.409, 15.839], [3.106, 4.409, 15.839], [1.552, 9.796, 15.876], [4.658, 9.796, 15.876], [0.0, 6.178, 16.519], [3.106, 6.178, 16.518], [1.553, 0.796, 16.534], [4.659, 0.796, 16.534], [0.0, 2.338, 17.355], [3.106, 2.338, 17.356], [1.553, 7.708, 17.398], [4.659, 7.708, 17.398], [0.0, 10.111, 17.608], [3.106, 10.112, 17.607], [1.553, 4.74, 17.572], [4.659, 4.74, 17.572], [0.0, 6.27, 18.465], [3.106, 6.27, 18.462], [1.553, 0.893, 18.439], [4.659, 0.893, 18.439], [0.0, 8.043, 19.131], [3.107, 8.047, 19.129], [1.554, 2.646, 19.098], [4.659, 2.647, 19.098], [0.0, 4.206, 19.926], [3.106, 4.208, 19.925], [1.553, 9.58, 19.99], [4.659, 9.58, 19.99], [0.0, 1.203, 20.183], [3.106, 1.204, 20.186], [1.556, 6.619, 20.21], [4.657, 6.619, 20.21]]}, "structure_relaxed_in_r2scan": {"lattice_angstrom": [[6.212, 0.0, 0.0], [0.0, 10.759, 0.0], [0.006, 2.005, 35.687]], "species": ["B", "B", "B", "B", "B", "B", "B", "B", "Ta", "Ta", "Ta", "Ta", "Ta", "Ta", "Ta", "Ta", "B", "B", "B", "Al", "Al", "Al", "Al", "Al", "Al", "Al", "Al", "N", "N", "N", "N", "N", "N", "N", "N", "Al", "Al", "Al", "Al", "Al", "Al", "Al", "Al", "N", "N", "N", "N", "N", "N", "N", "N", "Al", "Al", "Al", "Al", "Al", "Al", "Al", "Al", "N", "N", "N", "N", "N", "N", "N", "N", "Al", "Al", "Al", "Al", "Al", "Al", "Al", "Al", "N", "N", "N", "N", "N", "N", "N", "N", "Al", "Al", "Al", "Al", "Al", "Al", "Al", "Al", "N", "N", "N", "N", "N", "N", "N", "N", "Al", "Al", "Al", "Al", "Al", "Al", "Al", "Al", "N", "N", "N", "N", "N", "N", "N", "N", "Al", "Al", "Al", "Al", "Al", "Al", "Al", "Al", "N", "N", "N", "N", "N", "N", "N", "N", "Al", "Al", "Al", "Al", "Al", "Al", "Al", "Al", "N", "N", "N", "N", "N", "N", "N", "N", "Al", "Al", "Al", "Al", "Al", "Al", "Al", "Al", "N", "N", "N", "N", "N", "N", "N", "N", "Ta", "Ta", "Ta", "Ta", "Ta", "Ta", "Ta", "Ta", "B", "B", "B", "B", "B", "B", "B", "B", "Ta", "Ta", "Ta", "Ta", "Ta", "Ta", "Ta", "Ta", "B", "B", "B", "B", "B", "B", "B", "B", "Ta", "Ta", "Ta", "Ta", "Ta", "Ta", "Ta", "Ta", "B", "B", "B", "B", "B", "B", "B", "B", "Ta", "Ta", "Ta", "Ta", "Ta", "Ta", "Ta", "Ta"], "cartesian_positions_angstrom": [[1.553, 0.727, -14.714], [4.647, 0.727, -14.714], [6.206, 6.12, -14.578], [3.1, 6.143, -14.566], [1.546, 2.534, -14.092], [4.653, 2.533, -14.092], [6.206, 7.895, -14.001], [3.1, 7.89, -13.975], [3.1, 4.037, -13.104], [6.206, 4.048, -13.084], [1.519, 9.424, -13.084], [4.68, 9.423, -13.083], [6.206, 1.088, -12.999], [3.1, 1.093, -13.0], [4.672, 6.506, -12.849], [1.529, 6.506, -12.848], [4.652, 2.593, -12.398], [1.548, 2.593, -12.398], [6.206, 8.023, -12.2], [3.105, 5.39, -10.346], [6.211, 5.372, -10.358], [3.107, 10.713, -10.307], [1.51, 8.088, -10.26], [4.701, 8.088, -10.259], [6.213, 10.737, -10.292], [4.657, 2.658, -10.274], [1.555, 2.658, -10.274], [1.548, 6.28, -9.717], [4.662, 6.279, -9.716], [3.106, 8.932, -9.672], [3.106, 3.602, -9.693], [-0.0, 3.588, -9.685], [1.563, 0.872, -9.635], [4.651, 0.872, -9.635], [6.212, 8.982, -9.584], [1.552, 6.276, -7.791], [4.66, 6.276, -7.79], [3.106, 8.962, -7.762], [3.106, 3.592, -7.79], [-0.0, 3.589, -7.787], [1.556, 0.889, -7.753], [4.657, 0.889, -7.753], [6.212, 8.976, -7.716], [3.106, 5.385, -7.191], [6.212, 5.383, -7.19], [1.557, 8.059, -7.167], [4.655, 8.059, -7.167], [4.657, 2.695, -7.179], [1.555, 2.695, -7.179], [3.106, 10.748, -7.153], [0.0, 0.007, -7.138], [-0.0, 5.38, -5.284], [1.556, 8.064, -5.271], [0.0, 0.006, -5.257], [1.554, 2.693, -5.28], [3.106, 5.38, -5.286], [4.656, 8.064, -5.27], [3.106, 10.758, -5.265], [4.658, 2.693, -5.28], [4.659, 6.273, -4.68], [6.212, 8.964, -4.677], [4.657, 0.902, -4.672], [6.212, 3.589, -4.681], [1.553, 6.273, -4.68], [3.106, 8.964, -4.672], [1.555, 0.902, -4.672], [3.106, 3.591, -4.681], [4.659, 6.276, -2.781], [6.212, 8.966, -2.781], [4.659, 0.897, -2.781], [6.212, 3.586, -2.781], [1.553, 6.276, -2.781], [3.106, 8.966, -2.781], [1.553, 0.897, -2.781], [3.106, 3.586, -2.781], [0.0, 5.38, -2.193], [1.553, 8.069, -2.193], [0.0, 0.0, -2.193], [1.553, 2.69, -2.193], [3.106, 5.38, -2.193], [4.659, 8.069, -2.193], [3.106, 10.759, -2.193], [4.659, 2.69, -2.193], [0.0, 5.38, -0.294], [1.553, 8.069, -0.294], [0.0, 0.0, -0.294], [1.553, 2.69, -0.294], [3.106, 5.38, -0.294], [4.659, 8.069, -0.294], [3.106, 10.759, -0.294], [4.659, 2.69, -0.294], [4.659, 6.276, 0.294], [6.212, 8.966, 0.294], [4.659, 0.897, 0.294], [6.212, 3.586, 0.294], [1.553, 6.276, 0.294], [3.106, 8.966, 0.294], [1.553, 0.897, 0.294], [3.106, 3.586, 0.294], [4.659, 6.276, 2.193], [6.212, 8.966, 2.193], [4.659, 0.897, 2.193], [6.212, 3.586, 2.193], [1.553, 6.276, 2.193], [3.106, 8.966, 2.193], [1.553, 0.897, 2.193], [3.106, 3.586, 2.193], [0.0, 5.38, 2.781], [1.553, 8.069, 2.781], [0.0, 0.0, 2.781], [1.553, 2.69, 2.781], [3.106, 5.38, 2.781], [4.659, 8.069, 2.781], [3.106, 10.759, 2.781], [4.659, 2.69, 2.781], [0.0, 5.383, 4.671], [1.553, 8.073, 4.682], [0.0, -0.003, 4.682], [1.553, 2.69, 4.675], [3.106, 5.384, 4.671], [4.659, 8.073, 4.682], [3.106, 10.757, 4.682], [4.659, 2.69, 4.675], [4.659, 6.276, 5.276], [6.212, 8.962, 5.289], [4.659, 0.9, 5.268], [6.212, 3.596, 5.265], [1.553, 6.276, 5.276], [3.106, 8.962, 5.288], [1.553, 0.9, 5.268], [3.106, 3.596, 5.265], [1.553, 0.889, 7.165], [4.66, 0.889, 7.165], [3.106, 3.599, 7.152], [6.212, 3.599, 7.153], [1.553, 6.285, 7.167], [4.659, 6.285, 7.167], [0.0, 8.96, 7.199], [3.106, 8.959, 7.198], [1.553, 2.706, 7.73], [4.659, 2.706, 7.73], [6.212, 10.758, 7.755], [3.106, 10.759, 7.752], [1.553, 8.048, 7.796], [4.659, 8.048, 7.796], [3.106, 5.393, 7.784], [6.212, 5.393, 7.786], [4.658, 2.668, 9.604], [1.555, 2.668, 9.604], [3.106, 0.026, 9.666], [0.0, 0.027, 9.672], [3.106, 5.361, 9.669], [0.0, 5.362, 9.672], [1.555, 8.037, 9.707], [4.658, 8.037, 9.707], [4.658, 0.928, 10.173], [1.555, 0.928, 10.173], [3.106, 8.951, 10.204], [0.0, 8.946, 10.206], [0.0, 3.594, 10.265], [3.106, 3.597, 10.264], [1.555, 6.225, 10.414], [4.657, 6.225, 10.414], [4.664, 3.949, 12.096], [1.549, 3.949, 12.096], [3.106, 9.322, 12.259], [0.001, 9.323, 12.253], [1.549, 0.967, 12.33], [4.664, 0.967, 12.329], [3.107, 6.457, 12.396], [0.001, 6.45, 12.401], [3.106, 2.537, 13.242], [0.001, 2.54, 13.246], [1.552, 7.916, 13.342], [4.661, 7.916, 13.342], [6.212, 4.302, 13.875], [3.106, 4.302, 13.874], [1.555, 9.689, 13.972], [4.658, 9.689, 13.972], [4.66, 5.832, 14.743], [1.553, 5.832, 14.743], [3.106, 0.469, 14.78], [0.001, 0.465, 14.782], [4.66, 2.881, 14.956], [1.554, 2.881, 14.956], [3.106, 8.238, 15.027], [0.001, 8.242, 15.031], [0.001, 4.409, 15.83], [3.106, 4.408, 15.829], [1.554, 9.796, 15.867], [4.658, 9.796, 15.867], [0.001, 6.166, 16.5], [3.106, 6.167, 16.497], [1.553, 0.787, 16.531], [4.66, 0.787, 16.531], [0.0, 2.322, 17.361], [3.106, 2.323, 17.357], [1.554, 7.691, 17.39], [4.659, 7.691, 17.39], [0.001, 10.102, 17.592], [3.106, 10.101, 17.59], [1.553, 4.734, 17.557], [4.66, 4.734, 17.557], [0.001, 6.258, 18.454], [3.106, 6.26, 18.456], [1.554, 0.88, 18.438], [4.659, 0.88, 18.438], [0.001, 8.027, 19.108], [3.107, 8.024, 19.117], [1.554, 2.623, 19.102], [4.659, 2.623, 19.102], [0.0, 4.181, 19.938], [3.106, 4.181, 19.935], [1.556, 9.547, 20.002], [4.657, 9.547, 20.002], [0.0, 1.185, 20.195], [3.106, 1.195, 20.18], [1.557, 6.607, 20.199], [4.656, 6.607, 20.199]]}}, {"contact_face": "(111)", "contact_strains_percent": [-0.2, -4.4], "area_angstrom2": 58.5, "formula": "Al63B35N63Ta36", "electron_barrier_eV": 2.22, "hole_barrier_eV": 3.39, "interface_energy_J_per_m2": 3.41, "rough_electron_barrier_at_the_opposite_face_eV": 2.29, "k_mesh": [6, 4, 1], "largest_force_eV_per_angstrom": 0.035, "relaxation_settled": true, "thickest_mixed_layer_angstrom": 0.0, "contact_atoms": 71, "contact_atoms_over_3.6_angstrom_from_the_semiconductors": 48, "structure_from_the_learned_potential": {"lattice_angstrom": [[4.659, 2.69, 0.0], [-7.765, 8.069, 0.0], [1.987, 0.487, 36.206]], "species": ["B", "B", "B", "Ta", "Ta", "Ta", "Ta", "Ta", "Ta", "B", "B", "B", "Ta", "B", "Ta", "Ta", "B", "B", "Ta", "Ta", "Ta", "B", "B", "B", "Al", "Al", "Al", "Al", "Al", "Al", "Al", "N", "N", "N", "N", "N", "N", "N", "Al", "Al", "Al", "Al", "Al", "Al", "Al", "N", "N", "N", "N", "N", "N", "N", "Al", "Al", "Al", "Al", "Al", "Al", "Al", "N", "N", "N", "N", "N", "N", "N", "Al", "Al", "Al", "Al", "Al", "Al", "Al", "N", "N", "N", "N", "N", "N", "N", "Al", "Al", "Al", "Al", "Al", "Al", "Al", "N", "N", "N", "N", "N", "N", "N", "Al", "Al", "Al", "Al", "Al", "Al", "Al", "N", "N", "N", "N", "N", "N", "N", "Al", "Al", "Al", "Al", "Al", "Al", "Al", "N", "N", "N", "N", "N", "N", "N", "Al", "Al", "Al", "Al", "Al", "Al", "Al", "N", "N", "N", "N", "N", "N", "N", "Al", "Al", "Al", "Al", "Al", "Al", "Al", "N", "N", "N", "N", "N", "N", "N", "B", "B", "Ta", "Ta", "Ta", "Ta", "Ta", "Ta", "B", "B", "B", "B", "B", "B", "Ta", "Ta", "Ta", "Ta", "Ta", "Ta", "B", "B", "B", "B", "B", "B", "Ta", "Ta", "Ta", "Ta", "Ta", "Ta", "B", "B", "B", "B", "B", "B", "Ta", "Ta", "Ta", "Ta", "Ta", "Ta", "B", "B", "B"], "cartesian_positions_angstrom": [[0.758, 1.521, -15.38], [-2.872, 7.794, -15.367], [1.272, 6.015, -15.335], [-4.692, 9.295, -15.188], [-0.554, 7.516, -15.174], [-1.066, 3.03, -15.153], [1.631, 3.749, -14.739], [-2.526, 5.519, -14.729], [-6.645, 7.308, -14.738], [3.964, 3.422, -14.643], [-4.335, 7.013, -14.574], [-0.196, 5.254, -14.54], [0.803, 1.606, -13.035], [-0.966, 6.386, -13.006], [-2.789, 7.907, -13.015], [1.35, 6.116, -12.908], [-5.132, 8.213, -12.87], [-1.516, 1.966, -12.825], [3.518, 2.323, -12.669], [-0.571, 4.102, -12.551], [-4.745, 5.943, -12.499], [-2.438, 5.569, -12.429], [1.707, 3.745, -12.416], [-6.627, 7.384, -12.388], [-4.629, 8.133, -10.361], [-1.6, 2.617, -10.335], [1.568, 2.718, -10.307], [-3.001, 5.345, -10.289], [-1.635, 8.065, -10.259], [-0.014, 5.451, -10.208], [-7.664, 8.048, -10.213], [-4.643, 6.269, -9.85], [-0.052, 3.595, -9.756], [3.142, 3.564, -9.672], [1.6, 0.928, -9.647], [-3.089, 3.566, -9.655], [-1.549, 6.308, -9.6], [-3.12, 8.96, -9.582], [-4.658, 6.277, -7.786], [-0.017, 3.583, -7.769], [3.115, 3.581, -7.745], [1.566, 0.904, -7.732], [-3.102, 3.58, -7.731], [-1.555, 6.286, -7.713], [-3.112, 8.964, -7.7], [-3.119, 5.381, -7.19], [1.546, 2.703, -7.192], [0.001, 5.368, -7.184], [-1.55, 2.686, -7.18], [-1.536, 8.082, -7.173], [-4.662, 8.049, -7.171], [0.007, 0.007, -7.165], [-4.66, 8.062, -5.257], [-3.112, 5.38, -5.266], [-1.544, 8.074, -5.259], [-1.55, 2.688, -5.263], [0.001, 5.373, -5.264], [0.002, 0.004, -5.257], [1.551, 2.694, -5.268], [1.556, 0.9, -4.69], [-4.656, 6.274, -4.679], [-3.105, 8.965, -4.692], [-3.106, 3.586, -4.695], [-1.554, 6.274, -4.697], [3.103, 3.586, -4.689], [-0.001, 3.584, -4.687], [1.553, 0.897, -2.781], [-4.659, 6.276, -2.781], [-3.106, 8.966, -2.781], [-3.106, 3.586, -2.781], [-1.553, 6.276, -2.781], [3.106, 3.586, -2.781], [0.0, 3.586, -2.781], [-4.659, 8.069, -2.193], [-3.106, 5.38, -2.193], [-1.553, 8.069, -2.193], [-1.553, 2.69, -2.193], [0.0, 5.38, -2.193], [0.0, 0.0, -2.193], [1.553, 2.69, -2.193], [-4.659, 8.069, -0.294], [-3.106, 5.38, -0.294], [-1.553, 8.069, -0.294], [-1.553, 2.69, -0.294], [0.0, 5.38, -0.294], [0.0, 0.0, -0.294], [1.553, 2.69, -0.294], [1.553, 0.897, 0.294], [-4.659, 6.276, 0.294], [-3.106, 8.966, 0.294], [-3.106, 3.586, 0.294], [-1.553, 6.276, 0.294], [3.106, 3.586, 0.294], [0.0, 3.586, 0.294], [1.553, 0.897, 2.193], [-4.659, 6.276, 2.193], [-3.106, 8.966, 2.193], [-3.106, 3.586, 2.193], [-1.553, 6.276, 2.193], [3.106, 3.586, 2.193], [0.0, 3.586, 2.193], [-4.659, 8.069, 2.781], [-3.106, 5.38, 2.781], [-1.553, 8.069, 2.781], [-1.553, 2.69, 2.781], [0.0, 5.38, 2.781], [0.0, 0.0, 2.781], [1.553, 2.69, 2.781], [-4.661, 8.07, 4.672], [-3.106, 5.379, 4.668], [-1.553, 8.072, 4.666], [-1.552, 2.691, 4.671], [0.003, 5.383, 4.672], [0.004, -0.002, 4.671], [1.554, 2.686, 4.668], [1.553, 0.894, 5.3], [-4.66, 6.277, 5.288], [-3.108, 8.961, 5.291], [-3.104, 3.591, 5.288], [-1.557, 6.284, 5.274], [3.109, 3.58, 5.272], [0.005, 3.585, 5.273], [3.108, 3.58, 7.145], [-1.56, 6.287, 7.148], [0.001, 3.586, 7.152], [-4.649, 6.282, 7.167], [-3.116, 8.955, 7.17], [-3.103, 3.588, 7.178], [-6.211, 8.966, 7.19], [-0.026, 5.387, 7.748], [-1.541, 2.67, 7.755], [-3.114, 10.739, 7.796], [1.563, 2.7, 7.795], [-3.096, 5.396, 7.799], [-1.548, 8.083, 7.807], [-4.662, 8.06, 7.822], [-0.038, 5.367, 9.611], [-1.513, 2.688, 9.628], [-3.112, 10.703, 9.652], [-1.488, 8.143, 9.661], [1.533, 2.746, 9.669], [-3.098, 5.358, 9.682], [-4.678, 8.047, 9.709], [-3.118, 3.534, 10.108], [1.519, 0.915, 10.229], [-0.024, 3.613, 10.235], [-1.551, 6.342, 10.34], [3.15, 3.576, 10.333], [-3.145, 8.928, 10.374], [-4.591, 6.268, 10.375], [-1.009, 6.046, 11.853], [3.173, 4.145, 11.853], [-2.7, 7.543, 12.108], [1.459, 5.799, 12.123], [1.045, 1.128, 12.207], [-0.461, 3.687, 12.506], [-4.076, 9.972, 12.604], [-4.695, 5.599, 12.573], [-2.367, 5.244, 12.778], [1.793, 3.465, 12.808], [-6.537, 7.016, 12.958], [-3.096, 6.35, 14.156], [1.054, 4.549, 14.156], [-7.233, 8.114, 14.232], [-0.762, 6.072, 14.301], [-1.261, 1.58, 14.311], [-4.902, 7.857, 14.344], [-2.72, 4.062, 14.8], [1.414, 2.269, 14.821], [-2.222, 8.513, 14.844], [-0.404, 3.79, 14.971], [-4.549, 5.574, 14.994], [-4.038, 10.062, 15.01], [-5.282, 6.685, 16.385], [-1.133, 4.898, 16.374], [3.002, 3.109, 16.385], [-2.955, 6.41, 16.563], [1.188, 4.626, 16.555], [-7.098, 8.208, 16.578], [-4.414, 8.891, 17.039], [-0.266, 7.093, 17.034], [-0.786, 2.621, 17.03], [-2.086, 8.618, 17.227], [-2.601, 4.135, 17.213], [1.537, 2.352, 17.217], [-2.817, 9.72, 18.61], [-3.333, 5.237, 18.612], [0.808, 3.453, 18.615], [-5.151, 6.754, 18.79], [-1.011, 4.965, 18.794], [3.13, 3.177, 18.793], [1.158, 1.166, 19.245], [-2.464, 7.435, 19.254], [1.68, 5.651, 19.268], [-4.281, 8.962, 19.422], [-0.139, 7.171, 19.436], [-0.657, 2.696, 19.43]]}, "structure_relaxed_in_r2scan": {"lattice_angstrom": [[4.659, 2.69, 0.0], [-7.765, 8.069, 0.0], [2.01, 0.48, 36.187]], "species": ["B", "B", "B", "Ta", "Ta", "Ta", "Ta", "Ta", "Ta", "B", "B", "B", "Ta", "B", "Ta", "Ta", "B", "B", "Ta", "Ta", "Ta", "B", "B", "B", "Al", "Al", "Al", "Al", "Al", "Al", "Al", "N", "N", "N", "N", "N", "N", "N", "Al", "Al", "Al", "Al", "Al", "Al", "Al", "N", "N", "N", "N", "N", "N", "N", "Al", "Al", "Al", "Al", "Al", "Al", "Al", "N", "N", "N", "N", "N", "N", "N", "Al", "Al", "Al", "Al", "Al", "Al", "Al", "N", "N", "N", "N", "N", "N", "N", "Al", "Al", "Al", "Al", "Al", "Al", "Al", "N", "N", "N", "N", "N", "N", "N", "Al", "Al", "Al", "Al", "Al", "Al", "Al", "N", "N", "N", "N", "N", "N", "N", "Al", "Al", "Al", "Al", "Al", "Al", "Al", "N", "N", "N", "N", "N", "N", "N", "Al", "Al", "Al", "Al", "Al", "Al", "Al", "N", "N", "N", "N", "N", "N", "N", "Al", "Al", "Al", "Al", "Al", "Al", "Al", "N", "N", "N", "N", "N", "N", "N", "B", "B", "Ta", "Ta", "Ta", "Ta", "Ta", "Ta", "B", "B", "B", "B", "B", "B", "Ta", "Ta", "Ta", "Ta", "Ta", "Ta", "B", "B", "B", "B", "B", "B", "Ta", "Ta", "Ta", "Ta", "Ta", "Ta", "B", "B", "B", "B", "B", "B", "Ta", "Ta", "Ta", "Ta", "Ta", "Ta", "B", "B", "B"], "cartesian_positions_angstrom": [[0.755, 1.525, -15.372], [-2.869, 7.797, -15.331], [1.269, 6.017, -15.315], [-4.691, 9.3, -15.184], [-0.546, 7.519, -15.155], [-1.062, 3.037, -15.145], [1.639, 3.748, -14.725], [-2.51, 5.522, -14.715], [-6.623, 7.311, -14.725], [3.98, 3.41, -14.651], [-4.315, 7.006, -14.579], [-0.175, 5.248, -14.56], [0.805, 1.611, -13.036], [-0.968, 6.423, -12.938], [-2.787, 7.92, -12.975], [1.348, 6.113, -12.911], [-5.131, 8.25, -12.821], [-1.503, 1.977, -12.786], [3.527, 2.354, -12.671], [-0.579, 4.127, -12.553], [-4.732, 5.97, -12.51], [-2.426, 5.564, -12.407], [1.71, 3.748, -12.406], [-6.632, 7.394, -12.362], [-4.63, 8.116, -10.408], [-1.602, 2.635, -10.316], [1.586, 2.727, -10.304], [-3.0, 5.351, -10.289], [-1.634, 8.041, -10.257], [-0.003, 5.461, -10.226], [-7.682, 8.054, -10.223], [-4.652, 6.258, -9.812], [-0.037, 3.594, -9.749], [3.138, 3.585, -9.639], [1.601, 0.924, -9.667], [-3.089, 3.578, -9.626], [-1.54, 6.296, -9.577], [-3.122, 8.961, -9.598], [-4.661, 6.276, -7.825], [-0.016, 3.585, -7.792], [3.114, 3.586, -7.75], [1.569, 0.901, -7.77], [-3.104, 3.584, -7.738], [-1.553, 6.282, -7.718], [-3.114, 8.959, -7.73], [-3.123, 5.385, -7.176], [1.543, 2.698, -7.187], [0.003, 5.366, -7.166], [-1.548, 2.692, -7.165], [-1.539, 8.082, -7.166], [-4.663, 8.05, -7.172], [0.008, 0.004, -7.166], [-4.662, 8.061, -5.272], [-3.116, 5.384, -5.272], [-1.546, 8.076, -5.269], [-1.55, 2.691, -5.267], [0.002, 5.372, -5.267], [0.003, 0.002, -5.269], [1.549, 2.692, -5.278], [1.555, 0.899, -4.683], [-4.659, 6.277, -4.67], [-3.108, 8.965, -4.685], [-3.106, 3.588, -4.684], [-1.554, 6.276, -4.688], [3.104, 3.586, -4.684], [0.001, 3.583, -4.676], [1.553, 0.897, -2.781], [-4.659, 6.276, -2.781], [-3.106, 8.966, -2.781], [-3.106, 3.586, -2.781], [-1.553, 6.276, -2.781], [3.106, 3.586, -2.781], [0.0, 3.586, -2.781], [-4.659, 8.069, -2.193], [-3.106, 5.38, -2.193], [-1.553, 8.069, -2.193], [-1.553, 2.69, -2.193], [0.0, 5.38, -2.193], [0.0, 0.0, -2.193], [1.553, 2.69, -2.193], [-4.659, 8.069, -0.294], [-3.106, 5.38, -0.294], [-1.553, 8.069, -0.294], [-1.553, 2.69, -0.294], [0.0, 5.38, -0.294], [0.0, 0.0, -0.294], [1.553, 2.69, -0.294], [1.553, 0.897, 0.294], [-4.659, 6.276, 0.294], [-3.106, 8.966, 0.294], [-3.106, 3.586, 0.294], [-1.553, 6.276, 0.294], [3.106, 3.586, 0.294], [0.0, 3.586, 0.294], [1.553, 0.897, 2.193], [-4.659, 6.276, 2.193], [-3.106, 8.966, 2.193], [-3.106, 3.586, 2.193], [-1.553, 6.276, 2.193], [3.106, 3.586, 2.193], [0.0, 3.586, 2.193], [-4.659, 8.069, 2.781], [-3.106, 5.38, 2.781], [-1.553, 8.069, 2.781], [-1.553, 2.69, 2.781], [0.0, 5.38, 2.781], [0.0, 0.0, 2.781], [1.553, 2.69, 2.781], [-4.664, 8.072, 4.684], [-3.109, 5.381, 4.676], [-1.556, 8.075, 4.676], [-1.554, 2.693, 4.685], [0.0, 5.384, 4.684], [0.001, -0.002, 4.683], [1.553, 2.687, 4.681], [1.549, 0.894, 5.288], [-4.662, 6.278, 5.275], [-3.11, 8.962, 5.281], [-3.108, 3.595, 5.27], [-1.562, 6.288, 5.259], [3.108, 3.581, 5.261], [0.005, 3.588, 5.26], [3.105, 3.582, 7.157], [-1.565, 6.29, 7.149], [-0.001, 3.589, 7.162], [-4.65, 6.281, 7.172], [-3.118, 8.957, 7.181], [-3.105, 3.596, 7.181], [-6.216, 8.968, 7.2], [-0.028, 5.397, 7.708], [-1.55, 2.679, 7.714], [-3.116, 10.74, 7.778], [1.559, 2.701, 7.764], [-3.098, 5.402, 7.779], [-1.548, 8.082, 7.781], [-4.666, 8.058, 7.793], [-0.043, 5.378, 9.597], [-1.531, 2.7, 9.624], [-3.127, 10.705, 9.67], [-1.491, 8.139, 9.662], [1.525, 2.761, 9.676], [-3.096, 5.353, 9.698], [-4.675, 8.045, 9.708], [-3.134, 3.54, 10.08], [1.53, 0.917, 10.197], [-0.04, 3.63, 10.151], [-1.551, 6.339, 10.314], [3.139, 3.607, 10.248], [-3.137, 8.91, 10.323], [-4.595, 6.266, 10.35], [-1.005, 6.028, 11.835], [3.227, 4.146, 11.802], [-2.693, 7.536, 12.103], [1.471, 5.768, 12.13], [1.05, 1.111, 12.171], [-0.458, 3.666, 12.469], [-4.061, 9.948, 12.674], [-4.678, 5.586, 12.544], [-2.35, 5.219, 12.739], [1.819, 3.429, 12.763], [-6.515, 7.002, 12.93], [-3.09, 6.325, 14.142], [1.065, 4.521, 14.132], [-7.22, 8.097, 14.218], [-0.747, 6.051, 14.296], [-1.25, 1.558, 14.31], [-4.891, 7.838, 14.33], [-2.708, 4.046, 14.782], [1.426, 2.256, 14.807], [-2.202, 8.5, 14.828], [-0.38, 3.779, 14.95], [-4.525, 5.561, 14.976], [-4.016, 10.049, 15.02], [-5.264, 6.664, 16.386], [-1.116, 4.881, 16.365], [3.018, 3.086, 16.379], [-2.939, 6.395, 16.556], [1.207, 4.612, 16.55], [-7.076, 8.191, 16.57], [-4.394, 8.871, 17.025], [-0.247, 7.073, 17.014], [-0.767, 2.608, 17.01], [-2.055, 8.601, 17.211], [-2.575, 4.126, 17.19], [1.56, 2.339, 17.195], [-2.797, 9.701, 18.605], [-3.315, 5.223, 18.61], [0.825, 3.437, 18.606], [-5.128, 6.744, 18.79], [-0.989, 4.957, 18.784], [3.154, 3.168, 18.783], [1.182, 1.153, 19.228], [-2.434, 7.418, 19.242], [1.707, 5.632, 19.253], [-4.247, 8.95, 19.404], [-0.105, 7.161, 19.415], [-0.622, 2.684, 19.409]]}}], "notes_on_the_results": {"notes": ["the search could add or remove atoms at the chemical potentials given, as if from a reservoir, and the interface energy includes what that gained; had the two crystals been their only source, with pure elements left over, the same cells would give 3.57 J/m², or less if those elements reacted in turn"]}, "run_times": ["structure search with the learned potential PET-MAD, 2 runs (197 to 219 atoms): 742 to 956 s each on 16 vCPUs (AMD EPYC).", "r²SCAN relaxation in our DFT code, 2 runs (197 to 219 atoms): 260 to 482 s each on 16 vCPUs (Intel Xeon).", "r²SCAN single point in our DFT code (219 atoms): 1,168 s on 16 vCPUs (Intel Xeon).", "r²SCAN single point in our DFT code (197 atoms): 291 s on 16 vCPUs (Intel Xeon)."]}